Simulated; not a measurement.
{"formula": "Nb14RhPd", "space_group": "Cmmm", "property": "Bader charges", "method": {"name": "r²SCAN, with Bader's analysis of the density", "program": "our DFT code", "known_error": "In our tests on over 100 crystals, our DFT code's and VASP's mean charges of an element differed by 0.01 e in the median, and by about 0.3 e at most, in perchlorates, where our DFT code's match a calculation with all the electrons."}, "notes": ["Sites are numbered by element in the order of the structure's list, and are given only where an element's atoms differ by 0.05 e or more.", "A Bader charge is not an oxidation state: in a salt it's usually smaller, and in an alloy it also counts how the atoms share the space.", "Our own script averages the atoms' charges, and gives any maximum of the density on a bond between two like atoms of a non-metal or metalloid to those atoms.", "Electrons between the atoms, as in an electride, count as an atom's unless the density has a maximum there."], "structure": {"cell": {"a": 6.6, "b": 9.347, "c": 9.075}, "sites": [["Nb", "2a", 0, 0, 0], ["Nb", "2b", 0.5, 0, 0], ["Nb", "4e", 0.25, 0.25, 0], ["Nb", "4f", 0.25, 0.25, 0.5], ["Nb", "8n", 0, 0.249, 0.2553], ["Nb", "8o", 0.2542, 0, 0.2547], ["Rh", "2c", 0.5, 0, 0.5], ["Pd", "2d", 0, 0, 0.5]], "relaxed_in": "r²SCAN", "starting_structure": "a calculated one from the Alexandria database"}, "values": {"mean_charges_e": {"Nb": 0.19, "Rh": -1.41, "Pd": -1.28}, "charges_of_unlike_sites_e": {"Nb1": 0.03, "Nb2": -0.01, "Nb3": 0.08, "Nb4": 0.5, "Nb5": 0.08, "Nb6": 0.3}, "mean_basin_volumes_Å3": {"Nb": 17.1, "Rh": 20.4, "Pd": 19.8}}, "ground_state": {"method": "r²SCAN", "program": "our DFT code", "energy_above_hull_meV_per_atom": 28, "magnetic_order": "none"}, "run_times": {"this_property": ["Our DFT code, r²SCAN single point with Bader charges (16 atoms, 800 k-points): 42 s on 16 vCPUs (AMD EPYC)."]}}